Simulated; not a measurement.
{"formula": "Mn17Fe12", "space_group": "I-43m", "property": "orbital make-up of the electronic states", "method": {"name": "r²SCAN, with Löwdin's projections of the states", "program": "our DFT code", "known_error": "In our tests on 61 crystals, our DFT code and VASP agreed within 0.05 eV on a centre and 1 point on a share nine times in ten, but another choice of orbitals often changes a share by 10 to 60% of itself, and typically moves a centre by 0.1 eV, or by 0.3 for an early metal's d and 0.7 for a metal's p."}, "notes": ["Our DFT code projects the states on free atoms' orbitals, made orthogonal by Löwdin's method, and our own script averages over energy, so counts and shares are approximate.", "A shell's centre is the mean energy of the middle 80% of its filled states, over all its element's atoms, and its marks are the means around their 10% and 90% points. Its count includes its share of the bonds, so a formally empty shell has one too.", "Energies are from the Fermi level, and states are counted down to −12 eV. A shell may have gaps between its marks, so its centre is a mean and needn't be a level. Weight in a distant band can pull a mark far out, and the centre too.", "Densities of states are of both spins, and are converged to about 5%, except beside narrow peaks and in dips. Those at the Fermi level are averaged over about 0.1 eV, so beside a steep edge they take in its tail.", "The rest of the states lies in shells that aren't named, such as most elements' outer s, or in no orbital, as between the atoms. Most metals' empty p shells aren't projected on, so their neighbours' counts and shares take in part of that weight.", "The remaining notes are on the crystal's structure and ground state.", "r²SCAN puts the magnetic metals Cr, Fe and Co too low in energy beside many of their compounds, so one that has been made can seem unstable, most of all where that element is among its competing phases.", "r²SCAN can give a metal moments that are too large, or that the real one lacks, and can choose the wrong order.", "r²SCAN's large moments on Mn made several metals' volumes over 5% too large in our tests."], "structure": {"cell": {"a": 9.133}, "sites": [["Mn", "2a", 0, 0, 0], ["Mn", "8c", 0.1786, 0.1786, 0.1786], ["Mn", "24g", 0.1416, 0.1416, 0.4571], ["Fe", "24g", 0.0914, 0.0914, 0.7238]], "relaxed_in": "r²SCAN", "starting_structure": "a calculated one from the Alexandria database"}, "values": {"filled_shells": {"Mn 3d": {"electrons_per_atom": 5.6, "centre_eV": -2.97, "lower_mark_eV": -4.6, "upper_mark_eV": -1.0}, "Fe 3d": {"electrons_per_atom": 6.8, "centre_eV": -2.82, "lower_mark_eV": -4.6, "upper_mark_eV": -0.9}}, "states_at_the_fermi_level_per_eV_per_atom": 0.57, "mean_states_per_eV_per_atom_in_ranges_from_the_fermi_level": {"−1.5 to 0 eV": 0.88, "−0.3 to 0 eV": 0.63, "0 to 0.3 eV": 0.81, "0 to 1.5 eV": 1.08}, "shares_at_the_fermi_level_percent": {"Mn 3d": 42, "Fe 3d": 36, "the rest": 22}, "states_at_the_fermi_level_per_eV_per_atom_of_its_element": {"Mn 3d": 0.41, "Fe 3d": 0.49}}, "ground_state": {"method": "r²SCAN", "program": "our DFT code", "energy_above_hull_meV_per_atom": 112, "magnetic_order": "ferrimagnetic"}, "notes_on_the_results": {"notes": ["Within 1.5 eV of the Fermi level the density of states, per eV and atom and averaged over about 0.1 eV, is highest (1.56) at +1.35 eV. Within 1.5 eV of the Fermi level it is lowest (0.52) at −0.10 eV."]}, "run_times": {"this_property": ["Our DFT code, r²SCAN single point with density of states (29 atoms, 6×6×6 k-mesh, 10×10×10 k-mesh for the density of states, spin-polarised): 2.6 min on 16 vCPUs (AMD EPYC)."]}}